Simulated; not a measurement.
{"formula": "MnNi4Cu", "space_group": "P2_1/m", "property": "relaxed structure and formation energy", "method": {"name": "r²SCAN", "program": "dft", "known_error": "On magnetic metals in our tests, it missed measured formation enthalpies by 0.08 eV per atom and volumes by 2% on average. Its competing phases and elements may have used any of our builds. Put on one zero, their energies agreed within 0.13 meV per atom in nine of ten, but about one magnetic run in fifty ended in another state."}, "notes": ["A learned potential took the relaxation's first steps, and DFT finished it. No distortion of lower symmetry was looked for, except any that an order of spins or orbitals brings, so the crystal may be unstable against one.", "The hull is built from a list of measured and predicted phases of these elements, in the same method. Most of those were relaxed by a learned potential and then loosely by DFT, which in a few left the potential's cell as it was.", "In our tests the cohesive energies of 22 transition metals missed by 0.4 eV per atom on average, and a compound carries its elements' errors in proportion.", "The states at the Fermi level are averaged over about 0.1 eV.", "A label such as Ni1 counts that element's sites, in the structure's order.", "The formation energy is relative to antiferromagnetic δ-Mn (lower in r²SCAN than its usual form), ferromagnetic fcc Ni and fcc Cu.", "Our list of phases has no other structure of this formula, so none was compared.", "r²SCAN can give a metal moments that are too large, or that the real one lacks, and can choose the wrong order."], "values": {"formation_energy_eV_per_atom": -0.072, "energy_above_hull_meV_per_atom": 63, "cohesive_energy_eV_per_atom": 4.36, "band_gap_eV": 0.0, "states_at_fermi_level_per_eV_per_atom": 0.7, "unenhanced_sommerfeld_coefficient_mJ_per_K2_per_mol_of_atoms": 1.64, "density_g_per_cm3": 8.78, "volume_Å3_per_atom": 11.14, "magnetic_order": "ferromagnetic", "kind_of_order_is_decided_in_this_method": true, "net_moment_μB_per_formula_unit": 6.19, "dimensions_of_bonding": 3, "is_polar": false, "nearest_neighbours_Å": {"Ni–Ni": 2.43, "Ni–Cu": 2.47, "Mn–Ni": 2.5}, "neighbours": {"Mn": "9 Ni at 2.50 to 2.54 Å and 3 Cu (2 at 2.52 and 1 at 2.54 Å) [cuboctahedron]", "Ni1": "8 Ni (4 at 2.49, 2 at 2.50 and 2 at 2.52 Å), 2 Mn at 2.51 Å and 2 Cu at 2.51 Å [cuboctahedron]", "Ni2": "10 Ni at 2.43 to 2.52 Å, 1 Cu at 2.50 Å and 1 Mn at 2.54 Å [cuboctahedron]", "Ni3": "6 Ni at 2.43 to 2.60 Å, 3 Cu (1 at 2.47, 1 at 2.51 and 1 at 2.53 Å) and 3 Mn (1 at 2.50, 1 at 2.51 and 1 at 2.52 Å) [cuboctahedron]", "Cu": "9 Ni at 2.47 to 2.53 Å and 3 Mn (2 at 2.52 and 1 at 2.54 Å) [cuboctahedron]"}, "shortest_distances_of_other_pairs_Å": {"Mn–Mn": 3.58, "Cu–Cu": 3.58}, "lowest_mixture_of_other_formulas": [{"formula": "MnNi3", "space_group": "Pm-3m", "share_of_atoms": 0.667, "formation_energy_eV_per_atom": -0.203, "structure_is_from": "the Materials Project"}, {"formula": "Cu", "share_of_atoms": 0.167}, {"formula": "Ni", "share_of_atoms": 0.167}], "energy_above_that_mixture_meV_per_atom": 63}, "structure": {"cell": {"a": 4.314, "b": 5.047, "c": 6.14, "beta": 91.19}, "sites": [["Mn", "2e", 0.1702, 0.25, 0.3342], ["Ni", "2a", 0, 0, 0], ["Ni", "2e", 0.4986, 0.25, 0.9959], ["Ni", "4f", 0.3323, 0.0037, 0.6738], ["Cu", "2e", 0.827, 0.25, 0.6651]], "relaxed_in": "r²SCAN", "before_relaxation": {"source": "a calculated one from the Alexandria database", "space_group": "P2_1/m", "cell": {"a": 4.326, "b": 5.103, "c": 6.19, "beta": 91.59}, "sites": [["Mn", "2e", 0.1725, 0.25, 0.3338], ["Ni", "2a", 0, 0, 0], ["Ni", "2e", 0.4995, 0.25, 0.9979], ["Ni", "4f", 0.3308, 0.0016, 0.6719], ["Cu", "2e", 0.8276, 0.25, 0.665]]}}, "run_times": {"relaxation_and_ground_state": ["The learned potential PET-OMat, first guess at the structure, which DFT may not use (12 atoms): 10 s on 4 vCPUs (AMD EPYC).", "r²SCAN single point (12 atoms, 72 k-points, spin-polarised): 20 s on 4 vCPUs (Intel Xeon).", "r²SCAN single point, 14 runs (spin-polarised): from 9 s (12 atoms, 240 k-points, light settings) to 2.1 min (48 atoms, 64 k-points, light settings) on 16 vCPUs, summing to 7.3 min.", "r²SCAN relaxation, 3 runs (spin-polarised, 5 steps): from 19 s to 67 s (both of those: 12 atoms, 280 k-points) on 16 vCPUs, summing to 2.1 min.", "r²SCAN single point, 7 runs (spin-polarised, light settings): from 37 s to 2.6 min (both of those: 24 atoms, 120 k-points) on 16 vCPUs, summing to 10 min.", "r²SCAN single point with band energies, 2 runs (12 atoms, 630 k-points, bands at 237 k-points, spin-polarised): 40 to 41 s each on 16 vCPUs (AMD EPYC).", "Together these used 5.6 vCPU-hours."]}}